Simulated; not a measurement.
{"formula": "NaBiWTeO8", "space_group": "I-4", "property": "relaxed structure and formation energy", "method": {"name": "r²SCAN", "program": "dft", "known_error": "On oxides and halides in our tests, it missed measured formation enthalpies by 0.07 eV per atom and volumes by 1% on average. Its competing phases and elements may have used any of our builds. Put on one zero, their energies agreed within 0.13 meV per atom in nine of ten, but about one magnetic run in fifty ended in another state."}, "notes": ["A learned potential took the relaxation's first steps, and DFT finished it. No distortion of lower symmetry was looked for, except any that an order of spins or orbitals brings, so the crystal may be unstable against one.", "The values with spin–orbit coupling rest on a further run, with no atom moved. All the others leave it out. In our tests on four compounds of Pb, formation energies lay 0.12 eV per atom below measured enthalpies on average without the coupling, and 0.03 below with it.", "The hull is built from a list of measured and predicted phases of these elements, in the same method. Most of those were relaxed by a learned potential and then loosely by DFT, which in a few left the potential's cell as it was.", "In our tests the cohesive energies of 22 transition metals missed by 0.4 eV per atom on average, and a compound carries its elements' errors in proportion.", "Without spin–orbit coupling, which lowers free atoms of Tl, Pb, Bi and Po, the cohesive energy is too high.", "A label such as O1 counts that element's sites, in the structure's order.", "Our list of phases has no other structure of this formula, so none was compared.", "With spin–orbit coupling a gap in r²SCAN is usually too narrow, so it needn't be nearer the real one than the gap without."], "structure": {"cell": {"a": 5.3, "c": 11.414}, "sites": [["Na", "2a", 0, 0, 0], ["Bi", "2c", 0, 0.5, 0.25], ["W", "2b", 0, 0, 0.5], ["Te", "2d", 0, 0.5, 0.75], ["O", "8g", 0.1501, 0.238, 0.413], ["O", "8g", 0.1637, 0.742, 0.8355]], "relaxed_in": "r²SCAN", "before_relaxation": {"source": "a calculated one from the Open Quantum Materials Database", "space_group": "I-4", "cell": {"a": 5.257, "c": 11.338}, "sites": [["Na", "2a", 0, 0, 0], ["Bi", "2c", 0, 0.5, 0.25], ["W", "2b", 0, 0, 0.5], ["Te", "2d", 0, 0.5, 0.75], ["O", "8g", 0.1589, 0.2383, 0.4117], ["O", "8g", 0.166, 0.7449, 0.8384]]}}, "values": {"formation_energy_eV_per_atom": -1.68, "energy_above_hull_meV_per_atom": 36, "cohesive_energy_eV_per_atom": 4.71, "band_gap_eV": 3.42, "gap_is_direct": true, "least_direct_gap_eV": 3.42, "density_g_per_cm3": 6.96, "volume_Å3_per_atom": 13.36, "magnetic_order": "none", "formation_energy_with_spin_orbit_eV_per_atom": -1.622, "band_gap_with_spin_orbit_eV": 3.11, "least_direct_gap_with_spin_orbit_eV": 3.22, "dimensions_of_bonding": 3, "is_polar": false, "nearest_neighbours_Å": {"W–O": 1.79, "Te–O": 1.83, "Bi–O": 2.45, "Na–O": 2.48}, "neighbours": {"Na": "8 O (4 at 2.48 and 4 at 2.52 Å) [NaO₈ triangular dodecahedron]", "Bi": "8 O at 2.45 Å [BiO₈ triangular dodecahedron]", "W": "4 O at 1.79 Å [WO₄ tetrahedron]", "Te": "4 O at 1.83 Å [TeO₄ tetrahedron, angles 107 to 116°]", "O1": "1 W at 1.79 Å, 1 Bi at 2.45 Å and 1 Na at 2.52 Å", "O2": "1 Te at 1.83 Å, 1 Bi at 2.45 Å and 1 Na at 2.48 Å"}, "shortest_distances_of_other_pairs_Å": {"Na–W": 3.75, "Na–Bi": 3.89, "Bi–W": 3.89}, "lowest_mixture_of_other_formulas": [{"formula": "NaBiW2O8", "space_group": "I-4", "share_of_atoms": 0.333, "formation_energy_eV_per_atom": -2.162, "structure_is_from": "the Materials Project"}, {"formula": "Na2Te2O7", "space_group": "Imma", "share_of_atoms": 0.306, "formation_energy_eV_per_atom": -1.382, "structure_is_from": "the Materials Project"}, {"formula": "Bi2TeO6", "space_group": "P2_1/c", "share_of_atoms": 0.25, "formation_energy_eV_per_atom": -1.263, "structure_is_from": "our own calculations"}, {"formula": "WO3", "space_group": "P-1", "share_of_atoms": 0.111, "formation_energy_eV_per_atom": -2.313, "structure_is_from": "the Materials Project"}], "energy_above_that_mixture_meV_per_atom": 36}, "notes_on_the_results": {"notes": ["Through its 8 O, Na shares edges with 4 Bi, and corners with 4 W and 4 Te. Through its 8 O, Bi shares edges with 4 Na, and corners with 4 W and 4 Te. Through its 4 O, W shares corners with 4 Na and 4 Bi. Through its 4 O, Te shares corners with 4 Na and 4 Bi.", "The formation energy is relative to bcc Na, rhombohedral Bi, bcc W, trigonal Te and O₂ molecules.", "No moments survive from a start with parallel spins.", "The band gap is direct, at the zone-boundary point k = (0.5, 0, 0.5). Here k is in the reciprocal axes of the conventional cell.", "Without spin–orbit coupling, a wide gap in r²SCAN of an oxide of Bi is typically within about 10% of the measured edge of absorption."]}, "run_times": {"relaxation_and_ground_state": ["The learned potential PET-MAD, first guess at the structure, which DFT may not use (12 atoms): 13 s on 4 vCPUs (AMD EPYC).", "r²SCAN single point, 3 runs (12 atoms): from 8 s (36 k-points) to 19 s (75 k-points, spin-polarised) on 4 vCPUs (Intel Xeon), summing to 44 s.", "r²SCAN relaxation (12 atoms, 75 k-points, 5 steps): 19 s on 4 vCPUs (Intel Xeon).", "r²SCAN single point with band energies, 2 runs (12 atoms, 75 k-points): 19 s (bands at 37 k-points) and 24 s (bands at 82 k-points) on 4 vCPUs (Intel Xeon).", "r²SCAN+SOC single point with band energies (12 atoms, 36 k-points, bands at 10 k-points): 23 s on 4 vCPUs (Intel Xeon).", "r²SCAN+SOC single point with band energies (12 atoms, 36 k-points, with a search for the band edges over many further k-points): 10 s on 16 vCPUs (Intel Xeon).", "Together these used 12 vCPU-minutes."]}}